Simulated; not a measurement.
{"formula": "Tl2WCl6", "space_group": "I4/mmm", "property": "a calculation that gave no result", "of": {"calculation": "magnetocrystalline anisotropy", "settings": {"functional": "r2SCAN", "self-consistent": false}}, "method": {"name": "magnetocrystalline anisotropy, for the crystal as relaxed in r²SCAN+U+rVV10 (U = 3 eV on W)", "program": "dft"}, "notes": ["The remaining notes are on the crystal's structure and ground state.", "The magnetic orders were compared without spin–orbit coupling, which is strong on W, and can change which is lowest.", "r²SCAN+U+rVV10 can choose the wrong magnetic order, or give one to a crystal that really has none.", "With a U, an order of the d orbitals can distort a crystal far more than it really does."], "caution": "The crystal's structure or ground state is in some doubt; see the notes after the results.", "structure": {"cell": {"a": 6.8, "c": 10.164}, "sites": [["Tl", "4d", 0, 0.5, 0.25], ["W", "2a", 0, 0, 0], ["Cl", "4e", 0, 0, 0.239], ["Cl", "8h", 0.2467, 0.2467, 0]], "relaxed_in": "r²SCAN+U+rVV10 (U = 3 eV on W)", "starting_structure": "a calculated one from the Materials Project"}, "ground_state": {"method": "r²SCAN+U+rVV10", "program": "dft", "energy_above_hull_meV_per_atom": 0, "magnetic_order": "antiferromagnetic"}, "notes_on_the_results": {"notes": ["The anisotropy is not settled, since second variation couldn't be solved, and self-consistent runs alone aren't made for an order of so low a symmetry. The finest k-mesh has 36 points, with a smearing of 0.05 eV.", "The remaining notes are on the crystal's structure and ground state.", "The crystal's relaxation began in space group Fm-3m with 9 atoms in the primitive cell, and didn't keep that symmetry.", "The gap in r²SCAN+U+rVV10 may be too narrow, but a U on Mo or W can also open a gap in a crystal that is really a metal."]}, "run_times": {"this_calculation": ["r²SCAN single point with force-theorem magnetic anisotropy, stopped by an error (18 atoms, 24 k-points, spin-polarised): 53 s on 16 vCPUs (AMD EPYC).", "r²SCAN single point (18 atoms, 24 k-points, spin-polarised): 52 s on 4 vCPUs (AMD EPYC).", "r²SCAN single point (18 atoms, 36 k-points, spin-polarised): 56 s on 16 vCPUs (Intel Xeon).", "pymatgen, Ewald sums of magnetic dipoles: 2 s on 4 vCPUs (AMD EPYC).", "Together these used 33 vCPU-minutes."]}}